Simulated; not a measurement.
{"formula": "TmCuAs2", "space_group": "P4/nmm", "property": "Seebeck coefficient against doping and temperature", "of": {"carriers": "holes"}, "method": {"name": "Boltzmann equation at a constant relaxation time, on HSE06's bands without spin–orbit coupling, as our own script fitted them to its levels and r²SCAN's", "program": "Our DFT code and BoltzTraP2 26.3.1", "known_error": "In our tests on five undoped semimetals at 300 K, it had the wrong sign in two, and missed the measured coefficients by 8 to 79 μV/K, while it gave another, Fe₂VAl, a false gap of about 1 eV. In later tests with our DFT code on ScAs and WSi₂, whose bands overlap by over 1 eV, it had the right signs, and missed their small coefficients by up to 7 μV/K. Our only test on a doped crystal whose bands overlap by over 0.1 eV in r²SCAN was Cu₃SbSe₄, which is really a semiconductor, and there it missed measured coefficients by up to 370 μV/K. Those tests were with spin–orbit coupling."}, "notes": ["Each mass is that of one parabolic band with as many holes and the same conductivity or Seebeck coefficient. Those are of the holes alone, and count the undoped crystal's own among them.", "While one sign of carrier conducts, the coefficient depends on how the relaxation time changes with energy, and not on its length. The second set of values has scattering in proportion to the density of states, which in doped crystals missed measurements by more, nearly always falling short, and sometimes had the wrong sign. Among undoped semimetals it had the measured sign in CoSi, NbP, NbAs, TaAs and ScAs, but on r²SCAN's bands not in Fe₂VAl.", "Doping only moves the Fermi level in the static crystal's bands, which is crude at 10²¹ per cm³. Phonon drag and polarons are left out, and whether the crystal can be so doped or so heated isn't calculated.", "The remaining notes are on the crystal's structure and ground state.", "Tm is calculated as trivalent, with its 4f electrons held in the core, so their moment and levels are left out. Its PAW file is pslibrary's, regenerated with an added f projector that was set by agreement with VASP."], "caution": "Some of these results are doubtful; see the notes after them.", "structure": {"origin_choice": 2, "cell": {"a": 3.846, "c": 9.772}, "sites": [["Tm", "2c", 0.25, 0.25, 0.2651], ["Cu", "2a", 0.75, 0.25, 0], ["As", "2b", 0.75, 0.25, 0.5], ["As", "2c", 0.25, 0.25, 0.838]], "relaxed_in": "r²SCAN", "starting_structure": "a measured one from the Crystallography Open Database"}, "values": {"seebeck_coefficient_microvolt_per_K": null}, "ground_state": {"method": "r²SCAN", "program": "our DFT code", "energy_above_hull_meV_per_atom": 0, "magnetic_order_without_4f_moments": "none"}, "notes_on_the_results": {"notes": ["The fit to HSE06's levels misses by more than our check allows. The interpolation misses further points by about 34 meV, which is more than our check allows. So the figures are only a guide, and aren't counted as this crystal's values.", "The bands are r²SCAN's, corrected by a fit to HSE06's own levels at 87 k-points. Near the edges the fit misses a point that is left out of it by about 85 meV, on average.", "The bands have an overlap of 1.23 eV, against an overlap of 1.10 eV in r²SCAN. A narrow gap or an overlap can change much with the method, and these results with it. The 4f electrons of Tm are held in the core. That leaves out their moments, which would scatter the carriers, and their levels, which may lie in the gap and trap them.", "Within 0.3 eV of their top, the valence bands have maxima at a point near k = (0, 0, 0.17) (2 valleys), at Z (one valley, shared by 2 bands, 0.02 eV lower) and at Γ (one valley, 0.06 eV lower). Here k is in the reciprocal axes of the conventional cell. Valleys with a barrier of under 15 meV between them count as one.", "These bands leave out spin–orbit coupling, which our DFT code can't give with the PAW files that we made to hold 4f in the core. It would change the coefficient wherever it splits or moves a band's edge. In VASP's r²SCAN, the bands have an overlap of 1.16 eV with it, and an overlap of 0.96 eV without.", "BoltzTraP2 interpolated the bands from 684 k-points that symmetry leaves distinct, and misses further points in and around the overlap by about 34 meV.", "If the real crystal has a gap, even HSE06 may leave it too narrow or closed, since the structure was relaxed without one, which can move the bonds that set it.", "The undoped crystal's own electrons and holes change the coefficient by 10 μV/K or more up to 10²¹ per cm³ at 300 K, up to 10²¹ at 600 K and up to 10²¹ at 900 K, and the second set's often at heavier doping and lower temperature too. Those values, of which some even have their sign reversed, hang on the overlap, and on giving electrons and holes the same relaxation time.", "The undoped values hang on the overlap, and the coefficient above all on the assumption that electrons and holes have the same relaxation time.", "The values without an axis are for grains of all orientations side by side. It can conduct under 5% as well along c as it does at best, so the coefficient there is of little use, and a few carriers of the other sign can set it.", "No doping that was calculated gives the coefficient the carriers' own sign, so they have no power factor."]}, "run_times": {"this_property": ["Our DFT code, r²SCAN single point with band energies, 10 runs (8 atoms, 384 k-points): from 9 s (bands at 4 k-points) to 51 s (bands at 131 k-points) on 4 vCPUs (Intel Xeon), summing to 4.9 min.", "Gaussian-process model of a hybrid's correction to the bands, 5 runs: 1 to 2 s each on 4 vCPUs (Intel Xeon), summing to 7 s.", "Our DFT code, HSE06 single point with band energies, 4 runs (8 atoms, 64 k-points, light settings): from 1.7 min (bands at 17 k-points) to 3.2 min (bands at 21 k-points) on 16 vCPUs (Intel Xeon), summing to 9.5 min.", "BoltzTraP2, band interpolation and Boltzmann transport (8 atoms, 10 bands, 684 irreducible k-points): 17 s on 4 vCPUs (Intel Xeon).", "BoltzTraP2, band interpolation and search for valleys (8 atoms, 10 bands, 684 irreducible k-points): 15 s on 4 vCPUs (Intel Xeon).", "Together these used 2.9 vCPU-hours."]}}